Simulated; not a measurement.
{"formula": "Pb3Pa2Se8", "space_group": "C2/m", "property": "electric field gradients and quadrupole couplings", "method": {"name": "r²SCAN+rVV10", "program": "dft", "known_error": "In our tests on 74 crystals, 83 quadrupole couplings of various elements lay typically 10% from the measured ones, and within 25% four times in five, though small ones can be far off."}, "notes": ["The gradients are for atoms at rest. Vzz is the tensor's principal value of largest size. A site's number counts its element's sites in the structure's order. The gradients are calculated with harder PAW data than usual, which can change the gradients at elements other than Pa by about a tenth.", "Spin–orbit coupling is left out, which can move the gradients at and beside Pb and Pa. In our tests it moved some heavy elements' by next to nothing, and Bi's in Bi₂Se₃ by over half.", "The remaining notes are on the crystal's structure and ground state.", "Few compounds of Pa have been made, so a missing competing phase is likelier than usual.", "The ground state's two gaps alone don't show whether spin–orbit coupling has inverted the bands.", "Without spin–orbit coupling, the gap in r²SCAN+rVV10 of a compound of Pb, Bi or Po can be far wider than the real one, as it is in PbTe and Bi₂Te₃.", "With spin–orbit coupling a gap in r²SCAN+rVV10 is usually too narrow, unless the bands are inverted, so it needn't be nearer the real one than the gap without."], "caution": "Some of these results are doubtful; see the notes after them.", "structure": {"cell": {"a": 14.749, "b": 8.49, "c": 6.87, "beta": 108.21}, "sites": [["Pb", "2a", 0, 0, 0], ["Pb", "4h", 0, 0.2583, 0.5], ["Pa", "4i", 0.2555, 0, 0.5187], ["Se", "4i", 0.1368, 0, 0.7471], ["Se", "4i", 0.3638, 0, 0.27], ["Se", "8j", 0.1432, 0.2379, 0.2623]], "relaxed_in": "r²SCAN+rVV10", "starting_structure": "a calculated one from the Alexandria database"}, "values": {"sites": {"Pb1": {"Vzz_1e21_V_per_m2": -11.7, "asymmetry": 0.09}, "Pb2": {"Vzz_1e21_V_per_m2": 7.53, "asymmetry": 0.31}, "Pa": {"Vzz_1e21_V_per_m2": 21.8, "asymmetry": 0.96, "Vzz_axis": "at 85° to its shortest bond (to Se)"}, "Se1": {"Vzz_1e21_V_per_m2": 3.65, "asymmetry": 0.67}, "Se2": {"Vzz_1e21_V_per_m2": -11.1, "asymmetry": 0.28}, "Se3": {"Vzz_1e21_V_per_m2": 6.36, "asymmetry": 0.63}}}, "ground_state": {"method": "r²SCAN+rVV10", "program": "dft", "energy_above_hull_meV_per_atom": 74, "magnetic_order": "none"}, "notes_on_the_results": {"notes": ["Where the asymmetry is near 1, Vzz's sign and axis say little."]}, "run_times": {"this_property": ["r²SCAN+rVV10 single point with electric field gradients (13 atoms, 120 k-points, 800 eV cutoff): 98 s on 16 vCPUs (Intel Xeon)."]}}